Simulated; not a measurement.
{"formula": "Ag2ZnFeF7", "space_group": "Imma", "property": "surface energy and band edges", "of": {"face": "(1 0 1)", "terminations": ["half a plane of F, with 2 F at 0.54 Å and AgZn2Fe at 1.21 Å beneath it as cut", "half a plane of F, with 2 F at 0.26 Å and F at 0.54 Å beneath it as cut"]}, "method": {"name": "r²SCAN+U (U = 2.5 eV on Fe) on a slab", "program": "dft"}, "notes": ["The cut leaves half of one plane on each side, and a face that ends in a whole plane can have very different values.", "The slab's two sides differ, so its energy and stress are their means, and any pair of numbers is in the order of the terminations.", "With a U, the d or f electrons at a face may have several states, and no other was sought.", "The slab is bare and stoichiometric. A learned potential (PET-OMat) chose its cut.", "The remaining notes are on the crystal's structure and ground state.", "In our tests on five chlorides and bromides, the gap in r²SCAN with a U was up to 1.5 eV too narrow. We have tested no fluoride, whose gap may be several eV too narrow.", "r²SCAN+U can choose the wrong magnetic order, or give one to a crystal that really has none."], "caution": "Some of these results are doubtful; see the notes after them.", "values": {"mean_surface_energy_J_per_m2": null, "ionisation_energy_eV": null, "electron_affinity_eV": null}, "structure": {"cell": {"a": 7.467, "b": 10.398, "c": 7.572}, "sites": [["Ag", "4a", 0, 0, 0], ["Ag", "4c", 0.25, 0.25, 0.25], ["Zn", "4b", 0, 0, 0.5], ["Fe", "4d", 0.25, 0.25, 0.75], ["F", "4e", 0, 0.25, 0.8297], ["F", "8h", 0, 0.0965, 0.2723], ["F", "16j", 0.2012, 0.1205, 0.5759]], "relaxed_in": "r²SCAN+U (U = 2.5 eV on Fe)", "starting_structure": "a guess, made by putting other elements into another crystal's structure, and relaxing or resizing it with learned potentials", "slab": {"atoms": 66, "thickness_A": 16.0, "surface_cell": {"a": 7.44, "b": 7.44, "gamma": 91.3}}}, "ground_state": {"method": "r²SCAN+U", "program": "dft", "energy_above_hull_meV_per_atom": 9, "magnetic_order": "antiferromagnetic"}, "notes_on_the_results": {"notes": ["As cut, the slab has an electric field inside, from a polar cut or from charge that passes between its sides, and it wasn't relaxed. Another termination of this face needn't have one. Such a field tilts a slab's levels, and makes its energy depend on its thickness. So its figures are unreliable, and none is given as a value.", "The cut breaks 9.0 Ag–F (2.29 to 2.62 Å), 5.4 Zn–F (2.00 to 2.04 Å) and 1.8 Fe–F (1.96 Å) bonds per nm², besides 7.2 Ag–F (2.83 Å) contacts, for the two new faces together."], "on_the_method": {"known_error": "None applies, since it gives no value."}}, "run_times": {"this_property": ["The learned potential PET-OMat, first guess at the structure, which DFT may not use (22 atoms): 10 s on 4 vCPUs (AMD EPYC).", "The learned potential PET-OMat, screening and relaxations of candidate slabs, 5 runs: from 1.9 min (at most 96 atoms, 1 face) to 6.5 min (at most 96 atoms, 11 faces) on 16 vCPUs, summing to 18 min.", "r²SCAN+U relaxation in a fixed cell, 6 runs (spin-polarised, cell with vacuum): from 1.7 min (44 atoms, 9 k-points, 7 steps) to 15 min (132 atoms, 6 k-points, 7 steps) on 16 vCPUs, summing to 32 min.", "r²SCAN+U single point, 26 runs (spin-polarised): from 6 s (22 atoms, 45 k-points) to 19 min (66 atoms, 64 k-points, cell with vacuum) on 16 vCPUs, summing to 1.8 h.", "r²SCAN+U single point, 2 runs (22 atoms, 36 k-points, spin-polarised): 55 to 59 s each on 4 vCPUs (Intel Xeon).", "r²SCAN+U single point (132 atoms, 40 k-points, spin-polarised, cell with vacuum): 36 min on 32 vCPUs (Intel Xeon).", "r²SCAN+U single point with band energies, 3 runs (spin-polarised, cell with vacuum): from 3.1 min (66 atoms, 9 k-points, bands at 13 k-points) to 15 min (132 atoms, 6 k-points, bands at 17 k-points) on 16 vCPUs (Intel Xeon), summing to 24 min.", "r²SCAN+U single point with band energies (22 atoms, 3×3×3 k-mesh, bands at 1 k-point, spin-polarised): 35 s on 4 vCPUs (Intel Xeon).", "HSE06 single point with band energies (22 atoms, 3×3×3 k-mesh, bands at 4 k-points, spin-polarised): 32 s on 16 vCPUs (AMD EPYC).", "HSE06 single point, 3 runs (spin-polarised, cell with vacuum): from 72 s to 2.4 min (both of those: 44 atoms, 4 k-points) on 16 vCPUs, summing to 5.9 min.", "Together these used 70 vCPU-hours.", "These runs were for 7 cuts of its faces together."]}}